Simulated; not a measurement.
{"formula": "Rb2KYF6", "space_group": "P2_1/c", "property": "dielectric response", "method": {"name": "r²SCAN perturbation theory, at 0 K", "program": "dft", "known_error": "In our tests against measurements, in r²SCAN, electronic permittivities of main-group and closed-shell compounds were typically 4% too high (65 crystals), and static ones under 20 were 4% off (85, mostly measured at room temperature)."}, "notes": ["The indices and the reflectance, at normal incidence, hold well below the gap and above the vibrations, and the polarisability is by Clausius and Mossotti's relation. A single permittivity is a mean over directions, and the single index and the reflectance follow from the mean electronic permittivity. The principal indices are listed lowest first, and the birefringence is their spread.", "Tensors have x along a and y in the plane of a and b, and a Born tensor is that of the atom at its site's listed position, with a row for each direction of the field. An element's sites are numbered in the structure's order.", "The listed frequencies are harmonic, at Γ and transverse, with each degenerate set given once. Stability away from Γ wasn't calculated.", "The remaining notes are on the crystal's structure and ground state.", "The gap of a halide in r²SCAN is typically 25 to 35% too narrow, by our tests."], "values": {"static_permittivity": 7.56, "electronic_permittivity": 2.0, "ionic_permittivity": 5.57, "refractive_index": 1.41, "principal_refractive_indices": [1.41, 1.412, 1.415], "birefringence": 0.005, "reflectance_below_the_gap": 0.029, "electronic_polarisability_Å3_per_formula_unit": 11.7, "static_permittivity_tensor": [[6.79, 0, -0.31], [0, 6.74, 0], [-0.31, 0, 9.16]], "electronic_permittivity_tensor": [[2.0, 0, 0.01], [0, 2.0, 0], [0.01, 0, 1.99]], "born_charges_e": [{"site": "Rb", "mean": 1.2, "tensor": [[1.21, 0.04, 0.02], [0.04, 1.21, 0], [-0.01, 0.02, 1.17]]}, {"site": "K", "mean": 1.2, "tensor": [[1.19, 0.03, -0.04], [0, 1.21, 0.03], [0.02, 0.04, 1.21]]}, {"site": "Y", "mean": 3.37, "tensor": [[3.38, 0.02, 0.05], [0.03, 3.34, -0.09], [0.05, -0.07, 3.38]]}, {"site": "F1", "mean": -1.16, "tensor": [[-1.37, 0.32, -0.09], [0.31, -1.16, 0.06], [-0.09, 0.06, -0.94]]}, {"site": "F2", "mean": -1.16, "tensor": [[-1.13, -0.3, -0.11], [-0.31, -1.4, -0.16], [-0.11, -0.16, -0.95]]}, {"site": "F3", "mean": -1.16, "tensor": [[-1.0, 0.04, 0.18], [0.04, -0.91, 0.09], [0.17, 0.09, -1.57]]}], "infrared_active_frequencies_cm-1": [39, 52, 60, 68, 77, 83, 83, 85, 98, 103, 117, 119, 126, 129, 138, 151, 152, 158, 158, 167, 179, 188, 199, 204, 209, 215, 245, 382, 383, 388, 393, 395, 411], "permittivity_that_each_adds": [0.1, 0.82, 0.13, 0.53, 0.0, 0.07, 0.31, 0.72, 0.4, 0.07, 0.06, 0.07, 0.02, 0.06, 0.12, 0.0, 0.23, 0.28, 0.1, 0.31, 0.1, 0.1, 0.13, 0.17, 0.02, 0.0, 0.0, 0.1, 0.21, 0.21, 0.02, 0.12, 0.0], "other_optical_frequencies_cm-1": [52, 54, 55, 67, 72, 77, 82, 98, 100, 105, 132, 133, 176, 197, 203, 204, 206, 228, 369, 372, 375, 404, 464, 465], "highest_polar_longitudinal_frequency_cm-1": 461}, "structure": {"cell": {"a": 6.472, "b": 6.643, "c": 11.202, "beta": 124.93}, "sites": [["Rb", "4e", 0.2349, 0.0454, 0.7482], ["K", "2a", 0, 0, 0], ["Y", "2d", 0.5, 0, 0.5], ["F", "4e", 0.1891, 0.1864, 0.4582], ["F", "4e", 0.2633, 0.7349, 0.4456], ["F", "4e", 0.3643, 0.0376, 0.2735]], "relaxed_in": "r²SCAN", "starting_structure": "a calculated one from the Materials Project"}, "ground_state": {"method": "r²SCAN", "program": "dft", "energy_above_hull_meV_per_atom": 5, "magnetic_order": "none"}, "notes_on_the_results": {"notes": ["Of the 5.57 that the ions add to the mean permittivity, 0.82 comes from the vibration at 52 cm⁻¹ (kinetic energy 42% F, 28% Rb and 28% Y), 0.72 from that at 85 cm⁻¹ (52% F and 36% Rb) and 0.53 from that at 68 cm⁻¹ (68% Rb and 24% F). The lowest vibration that adds 0.1 or more is at 39 cm⁻¹ (47% Rb, 31% F and 20% Y), and adds 0.10. The polar vibrations' mean frequency, weighted by what each adds and taken over inverse squares, is 83 cm⁻¹.", "The lowest optical vibration's kinetic energy is 47% Rb, 31% F and 20% Y, and the highest one's 100% F.", "The structure's symmetry forbids piezoelectricity."]}, "run_times": {"this_property": ["r²SCAN DFPT Γ-point phonons, permittivity and Born charges with their ground state (20 atoms, 24 k-points, further k-points of its own for the field's response): 46 s on 16 vCPUs (AMD EPYC)."]}}